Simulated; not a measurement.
{"formula": "Ni8Pd6Cu", "space_group": "P-1", "property": "relaxed structure and formation energy", "method": {"name": "r²SCAN", "program": "dft", "known_error": "On magnetic metals in our tests, it missed measured formation enthalpies by 0.08 eV per atom and volumes by 2% on average. Its competing phases and elements may have used any of our builds. Put on one zero, their energies agreed within 0.13 meV per atom in nine of ten, but about one magnetic run in fifty ended in another state."}, "notes": ["A learned potential took the relaxation's first steps, and DFT finished it. No distortion of lower symmetry was looked for, except any that an order of spins or orbitals brings, so the crystal may be unstable against one.", "The hull is built from a list of measured and predicted phases of these elements, in the same method. Most of those were relaxed by a learned potential and then loosely by DFT, which in a few left the potential's cell as it was.", "In our tests the cohesive energies of 22 transition metals missed by 0.4 eV per atom on average, and a compound carries its elements' errors in proportion.", "The states at the Fermi level are averaged over about 0.1 eV.", "A label such as Ni1 counts that element's sites, in the structure's order.", "The formation energy is relative to ferromagnetic fcc Ni, fcc Pd (ferromagnetic in r²SCAN, unlike the real metal; the moments lower that metal by about 10 meV per Pd atom) and fcc Cu.", "Our list of phases has no other structure of this formula, so none was compared.", "r²SCAN can give a metal moments that are too large, or that the real one lacks, and can choose the wrong order."], "values": {"formation_energy_eV_per_atom": 0.036, "energy_above_hull_meV_per_atom": 62, "cohesive_energy_eV_per_atom": 4.35, "band_gap_eV": 0.0, "states_at_fermi_level_per_eV_per_atom": 0.87, "unenhanced_sommerfeld_coefficient_mJ_per_K2_per_mol_of_atoms": 2.05, "density_g_per_cm3": 10.33, "volume_Å3_per_atom": 12.55, "magnetic_order": "ferromagnetic", "kind_of_order_is_decided_in_this_method": true, "net_moment_μB_per_formula_unit": 8.08, "dimensions_of_bonding": 3, "is_polar": false, "nearest_neighbours_Å": {"Ni–Ni": 2.46, "Ni–Pd": 2.55, "Ni–Cu": 2.57}, "neighbours": {"Ni1": "5 Ni at 2.55 to 2.62 Å, 6 Pd (1 at 2.63, 3 at 2.64 and 2 at 2.65 Å) and 1 Cu at 2.66 Å [cuboctahedron]", "Ni2": "7 Ni at 2.48 to 2.83 Å and 5 Pd at 2.55 to 2.59 Å [cuboctahedron]", "Ni3 and Ni4": "6 Ni at 2.46 to 2.83 Å, 5 Pd at 2.56 to 2.60 Å and 1 Cu at 2.57 to 2.58 Å [cuboctahedron]", "Pd1, Pd2 and Pd3": "7 Ni at 2.55 to 2.65 Å, 4 Pd at 2.64 to 2.74 Å and 1 Cu at 2.65 to 2.66 Å [cuboctahedron]", "Cu": "6 Ni (2 at 2.57, 2 at 2.58 and 2 at 2.66 Å) and 6 Pd (2 at 2.65 and 4 at 2.66 Å) [cuboctahedron]"}, "lowest_mixture_of_other_formulas": [{"formula": "NiPd3", "space_group": "P4/mmm", "share_of_atoms": 0.444, "formation_energy_eV_per_atom": -0.023, "structure_is_by_analogy": true}, {"formula": "Ni", "share_of_atoms": 0.422}, {"formula": "PdCu", "space_group": "Pm-3m", "share_of_atoms": 0.133, "formation_energy_eV_per_atom": -0.124, "structure_is_from": "the Materials Project"}], "energy_above_that_mixture_meV_per_atom": 62}, "structure": {"cell": {"a": 5.712, "b": 5.875, "c": 5.879, "alpha": 95.05, "beta": 106.31, "gamma": 91.84}, "sites": [["Ni", "2i", 0.0002, 0.6653, 0.665], ["Ni", "2i", 0.3938, 0.4759, 0.6554], ["Ni", "2i", 0.3942, 0.1453, 0.3234], ["Ni", "2i", 0.398, 0.8093, 0.9868], ["Pd", "2i", 0.2139, 0.407, -0.0008], ["Pd", "2i", 0.2158, 0.0718, 0.665], ["Pd", "2i", 0.2161, 0.7378, 0.3343], ["Cu", "1a", 0, 0, 0]], "relaxed_in": "r²SCAN", "before_relaxation": {"source": "a calculated one from the Alexandria database", "space_group": "P-1", "cell": {"a": 5.731, "b": 5.954, "c": 5.956, "alpha": 94.93, "beta": 106.32, "gamma": 91.99}, "sites": [["Ni", "2i", 0.0002, 0.6643, 0.664], ["Ni", "2i", 0.3908, 0.4754, 0.6546], ["Ni", "2i", 0.3928, 0.1451, 0.3234], ["Ni", "2i", 0.3949, 0.8085, 0.987], ["Pd", "2i", 0.2153, 0.4056, 0.0011], ["Pd", "2i", 0.2163, 0.0707, 0.6672], ["Pd", "2i", 0.217, 0.7375, 0.3348], ["Cu", "1a", 0, 0, 0]]}}, "run_times": {"relaxation_and_ground_state": ["The learned potential PET-OMat, first guess at the structure, which DFT may not use (15 atoms): 7 s on 4 vCPUs (Intel Xeon).", "r²SCAN single point (15 atoms, 48 k-points, spin-polarised): 79 s on 4 vCPUs (Intel Xeon).", "r²SCAN single point, 39 runs: from 9 s (15 atoms, 180 k-points, light settings) to 10 min (60 atoms, 45 k-points, spin-polarised, light settings) on 16 vCPUs, summing to 76 min.", "r²SCAN relaxation, 4 runs (spin-polarised): from 51 s (15 atoms, 240 k-points, 5 steps) to 4.3 min (30 atoms, 120 k-points, 6 steps) on 16 vCPUs, summing to 12 min.", "r²SCAN single point, with its SCF unconverged, 8 runs (spin-polarised, light settings): from 5.1 min to 11 min (both of those: 15 atoms, 180 k-points) on 16 vCPUs, summing to 62 min.", "r²SCAN single point, 9 runs (spin-polarised, light settings): from 5.7 min (15 atoms, 180 k-points) to 45 min (30 atoms, 90 k-points) on 32 vCPUs (Intel Xeon), summing to 2.1 h.", "r²SCAN single point (15 atoms, 180 k-points, spin-polarised, light settings): 2.5 min on 16 vCPUs (Intel Xeon).", "r²SCAN single point with band energies, 2 runs (15 atoms, 490 k-points, bands at 302 k-points, spin-polarised): 4.5 min each on 16 vCPUs (Intel Xeon).", "Together these used 111 vCPU-hours."]}}